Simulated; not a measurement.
{"formula": "Ba2ZnSi3", "space_group": "Fmmm", "property": "relaxed structure and formation energy", "method": {"name": "r²SCAN", "program": "dft", "known_error": "On alloys and other crystals with few anions or none in our tests, it missed measured formation enthalpies by 0.05 eV per atom and volumes by 1.5% on average. Its competing phases and elements may have used one too. Put on one zero, their energies agreed within 0.13 meV per atom in nine of ten, but about one magnetic run in fifty ended in another state."}, "notes": ["A learned potential took the relaxation's first steps, and DFT finished it. No distortion of lower symmetry was looked for, except any that an order of spins or orbitals brings, so the crystal may be unstable against one.", "The hull is built from a list of measured and predicted phases of these elements, in the same method. Most of those were relaxed by a learned potential and then loosely by DFT, which in a few left the potential's cell as it was.", "The states at the Fermi level are averaged over about 0.1 eV.", "A label such as Ba1 counts that element's sites, in the structure's order.", "The formation energy is relative to bcc Ba, hcp Zn and diamond Si.", "Our list of phases has no other structure of this formula, so none was compared."], "values": {"formation_energy_eV_per_atom": -0.501, "energy_above_hull_meV_per_atom": 0, "cohesive_energy_eV_per_atom": 3.76, "band_gap_eV": 0.0, "states_at_fermi_level_per_eV_per_atom": 0.49, "unenhanced_sommerfeld_coefficient_mJ_per_K2_per_mol_of_atoms": 1.15, "density_g_per_cm3": 4.55, "volume_Å3_per_atom": 25.83, "magnetic_order": "none", "dimensions_of_bonding": 3, "is_polar": false, "nearest_neighbours_Å": {"Si–Si": 2.39, "Zn–Si": 2.42, "Ba–Si": 3.45, "Ba–Zn": 3.52}, "neighbours": {"Ba1": "4 Zn at 3.52 Å, 8 Si at 3.53 Å and 6 Ba at 4.18 Å", "Ba2": "10 Si (2 at 3.45, 4 at 3.46 and 4 at 3.58 Å), 2 Zn at 3.57 Å and 6 Ba at 4.18 Å", "Zn": "3 Si (2 at 2.42 and 1 at 2.44 Å) and 6 Ba (4 at 3.52 and 2 at 3.57 Å)", "Si1": "2 Si at 2.40 Å, 1 Zn at 2.44 Å and 6 Ba (2 at 3.45 and 4 at 3.53 Å)", "Si2": "2 Si at 2.39 and 2.40 Å, 1 Zn at 2.42 Å and 6 Ba (2 at 3.46, 2 at 3.53 and 2 at 3.58 Å)"}, "lowest_mixture_of_other_formulas": [{"formula": "Ba3Zn2Si4", "space_group": "C2/m", "share_of_atoms": 0.75, "formation_energy_eV_per_atom": -0.494, "structure_is_from": "Alexandria"}, {"formula": "BaSi2", "space_group": "Pnma", "share_of_atoms": 0.25, "formation_energy_eV_per_atom": -0.456, "structure_is_from": "the Materials Project"}], "energy_above_that_mixture_meV_per_atom": -17}, "structure": {"cell": {"a": 8.361, "b": 10.253, "c": 14.467}, "sites": [["Ba", "8f", 0.25, 0.25, 0.25], ["Ba", "8h", 0, 0.2428, 0], ["Zn", "8i", 0, 0, 0.334], ["Si", "8i", 0, 0, 0.1653], ["Si", "16n", 0.2492, 0, 0.0826]], "relaxed_in": "r²SCAN", "before_relaxation": {"source": "a calculated one, made by putting other elements into a structure from the Materials Project or the Crystallography Open Database and relaxing it with the learned potential PET-OMat", "space_group": "Fmmm", "cell": {"a": 8.413, "b": 10.28, "c": 14.551}, "sites": [["Ba", "8f", 0.25, 0.25, 0.25], ["Ba", "8h", 0, 0.2436, 0], ["Zn", "8i", 0, 0, 0.3339], ["Si", "8i", 0, 0, 0.1651], ["Si", "16n", 0.2487, 0, 0.0826]]}}, "notes_on_the_results": {"notes": ["The relaxed crystal is itself among the listed phases, one from Alexandria.", "No lower state came from starting with parallel or opposed spins."]}, "run_times": {"relaxation_and_ground_state": ["r²SCAN single point, 6 runs (12 atoms): from 8 s (128 k-points, light settings) to 39 s (128 k-points, spin-polarised, light settings) on 4 vCPUs (AMD EPYC), summing to 2.4 min.", "r²SCAN single point, 4 runs: from 14 s to 16 s (both of those: 24 atoms, 64 k-points, spin-polarised, light settings) on 16 vCPUs (AMD EPYC), summing to 60 s.", "r²SCAN relaxation (12 atoms, 147 k-points, 5 steps): 13 s on 16 vCPUs (AMD EPYC).", "r²SCAN single point with band energies (12 atoms, 144 k-points, bands at 137 k-points): 14 s on 16 vCPUs (AMD EPYC).", "Together these used 33 vCPU-minutes."]}}